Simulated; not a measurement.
{"series": "On bare rutile SnO₂(110), one Sn atom takes one SCH₃ after another", "what_changes": "their number", "about": "These values are gathered from the members' own records, and the series may have further members that aren't given here. A pair of members is compared in the methods that have both. The methods disagree on it if two put it in opposite orders, each by more than any stated margin, and it's otherwise too close to tell if one is within that margin. Signs are counted likewise. A percentage is null where the mean size is within the margin. Agreement between methods doesn't show that they're right.", "quantities": [{"quantity": "the energy to take up the last ligand from its acid, in eV", "methods_and_checks": ["A model of a step in thermal atomic layer etching. Materials and reagents are varied systematically, so this pair needn't be a known or workable etch. Each value is the energy of its equation's right side less the left, so a large positive one is a very unfavourable step. What isn't in square brackets is a gas. Each gas is the one written molecule, though some would condense or form dimers, as those of Al and Ga do strongly. Plane-wave PAW DFT, with no zero-point terms. Learned potentials proposed the structures, r²SCAN+rVV10 converged them, and any other method is a single point on those. RPBE has no dispersion term, so can put a state that dispersion binds, as it does a large adsorbed molecule, far too high. This sort missed our check against whether acetylacetone etches oxide powders continuously, a little or not at all, which tests only an order. Over 9 cases, the energy of an atom's whole removal from one flat face in r²SCAN+rVV10 put 7 of 20 like pairs (35%) in the measured order, where the mark was 75% and chance gives 50%. So these energies alone don't tell which oxides an acid etches. No other acid was tested. Split afterwards, 4 of 6 pairs of one valence were right, but only 3 of the other 14. The likely reason is that these energies lack the entropy of the gas that is used up, and so favour a metal that takes more ligands. With two or more ligands on the atom, one search alone can miss a far lower form. "], "members": [{"member": "1", "note": "[surface] + CH₃SH → [Sn with 1 SCH₃, 1 H]. Its own record lists a doubt.", "r²SCAN+rVV10": -2.3, "HSE06-D3(BJ)": -2.42, "rev-vdW-DF2": -2.01, "RPBE": -1.15}, {"member": "2", "note": "[Sn with 1 SCH₃, 1 H] + CH₃SH → [Sn with 2 SCH₃, 2 H]. With 2 SCH₃, 1 proton lies under the surface, and no way there was calculated. So that state's energy isn't that of binding on top. By a learned potential, the surface with 2 SCH₃ on its Sn atom and 2 H on its O atoms is metastable by about 1.8 eV. Its own record lists a doubt.", "r²SCAN+rVV10": -0.65, "HSE06-D3(BJ)": -0.53, "rev-vdW-DF2": -0.75, "RPBE": 0.06}, {"member": "3", "note": "[Sn with 2 SCH₃, 2 H] + CH₃SH → [Sn with 3 SCH₃, 3 H]. With 2 SCH₃, 1 proton lies under the surface, and no way there was calculated. So that state's energy isn't that of binding on top. With 3 SCH₃, the Sn atom has moved 5.7 Å from its site, and is already partly removed. By a learned potential, the surface with 2 SCH₃ on its Sn atom and 2 H on its O atoms is metastable by about 1.8 eV. Its own record lists a doubt.", "r²SCAN+rVV10": -1.5, "HSE06-D3(BJ)": -1.72, "rev-vdW-DF2": -1.22, "RPBE": -0.85}, {"member": "4", "note": "One of its states wasn't found as a sound minimum, though it may have one."}], "agreement": {"margin": 0.03, "all methods but RPBE": {"on_each_member's_sign": {"agree": 3, "disagree": 0}, "on_each_pair's_order": {"agree": 3, "disagree": 0}}, "all methods": {"on_each_member's_sign": {"agree": 2, "disagree": 1}, "on_each_pair's_order": {"agree": 3, "disagree": 0}}, "HSE06-D3(BJ) against r²SCAN+rVV10": {"on_each_member's_sign": {"agree": 3, "disagree": 0}, "on_each_pair's_order": {"agree": 3, "disagree": 0}, "mean_difference": -0.0733, "mean_absolute_difference_as_percent_of_the_mean_size": 10.3, "mean_absolute_difference_in_changes_between_members_as_percent_of_their_mean_size": 20.6}, "rev-vdW-DF2 against r²SCAN+rVV10": {"on_each_member's_sign": {"agree": 3, "disagree": 0}, "on_each_pair's_order": {"agree": 3, "disagree": 0}, "mean_difference": 0.157, "mean_absolute_difference_as_percent_of_the_mean_size": 15.1, "mean_absolute_difference_in_changes_between_members_as_percent_of_their_mean_size": 23.6}, "RPBE against r²SCAN+rVV10": {"on_each_member's_sign": {"agree": 2, "disagree": 1}, "on_each_pair's_order": {"agree": 3, "disagree": 0}, "mean_difference": 0.837, "mean_absolute_difference_as_percent_of_the_mean_size": 56.4, "mean_absolute_difference_in_changes_between_members_as_percent_of_their_mean_size": 30.3}}}]}